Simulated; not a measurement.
{"formula": "ZnSiP2", "space_group": "I-42d", "property": "band gap's change with temperature", "method": {"name": "the non-adiabatic theory of Allen, Heine and Cardona, with r²SCAN's electrons and harmonic phonons from displaced atoms in a supercell, and a learned potential's thermal expansion", "program": "VASP 6.6.1, with our DFT code for the Born charges, the electronic permittivity and the expansion's effect on the gap; UPET 0.3.1 for the learned potentials; phonopy 4.13.0 to test the phonons; and our own scripts for the force constants, the longest polar waves, Fröhlich's estimate and the expansion", "known_error": "In our tests on tetrahedral group IV, III–V and II–VI semiconductors, 12 slopes near 300 K were typically 12% off measurement, mostly too gentle, and 15 zero-point shifts 40% off (most against the values in Miglio et al., arXiv:2011.12765), mostly too large in size, but other crystals may err far more: in LiH the method missed nearly all of the gap's measured fall from 0 to 300 K."}, "notes": ["Each shift, and each change of the cell, is from the static crystal, whose atoms are at rest. A band edge's shift is positive upward in energy. The edges' wave vectors are the ground state's, and a real or warm crystal may order its valleys otherwise. Excitons, spin–orbit coupling and the phonons' anharmonicity are left out.", "The thermal expansion is by the quasi-harmonic approximation to first order, in the learned potential PET-OMAD, on a structure that the potential relaxed and DFT didn't. Its strains are put on the cell that is given, and DFT gives their effect on the gap.", "Such potentials' expansions are typically 10 to 20% off measurement, and sometimes far more, and they often err on which axis expands more.", "The phonons were calculated in one supercell, of 64 atoms and with one wave vector for its electrons, and interpolated to a mesh of 18×18×18, with a correction for longer polar waves.", "The interpolation has the atoms' dipoles but not their quadrupoles, which overstates the piezoelectric coupling to sound, and can steepen the gap's fall by a few hundredths of a meV/K.", "Fröhlich's binding, αħω, is what the field of the polar phonons alone would give a carrier at its band edge, and is only for comparison. Its mass is the square of the mean of √m over directions and over the edge's bands, a polar phonon's energy from the edge.", "The gap at 300 K is the ground state's gap plus the shift, so it has that gap's error.", "The remaining notes are on the crystal's structure and ground state.", "The gap in r²SCAN is typically 20 to 30% too narrow, by our tests."], "structure": {"cell": {"a": 5.377, "c": 10.466}, "sites": [["Zn", "4a", 0, 0, 0], ["Si", "4b", 0, 0, 0.5], ["P", "8d", 0.2668, 0.25, 0.125]], "relaxed_in": "r²SCAN", "starting_structure": "a calculated one from the Open Quantum Materials Database"}, "values": {"slope_at_300_K_meV_per_K": -0.29, "zero_point_shift_meV": -63, "shift_at_300_K_meV": -120, "change_from_0_to_300_K_meV": -57, "band_gap_at_300_K_in_r²SCAN_eV": 1.43, "by_vibrations_at_a_fixed_lattice": {"slope_at_300_K_meV_per_K": -0.27, "zero_point_shift_meV": -69, "shift_at_300_K_meV": -119}, "by_thermal_expansion": {"slope_at_300_K_meV_per_K": -0.02, "zero_point_shift_meV": 7, "shift_at_300_K_meV": -1}, "valence_edge_at_a_fixed_lattice": {"at": "Γ", "slope_at_300_K_meV_per_K": 0.11, "zero_point_shift_meV": 30, "shift_at_300_K_meV": 48}, "conduction_edge_at_a_fixed_lattice": {"at": "Γ", "slope_at_300_K_meV_per_K": -0.17, "zero_point_shift_meV": -39, "shift_at_300_K_meV": -71}, "frohlich_coupling": {"hole": 0.17, "electron": 0.17}, "frohlich_binding_meV": {"hole": 9, "electron": 9}, "frohlich_mass_m_e": {"hole": 0.41, "electron": 0.39}, "mean_electronic_permittivity": 9.5, "mean_static_permittivity": 11.2, "mean_polar_phonon_meV": 51, "mean_phonon_meV": 36, "rms_displacement_along_one_axis_pm": {"Si": {"0 K": 4.7, "300 K": 7.4}, "P": {"0 K": 4.6, "300 K": 7.6}, "Zn": {"0 K": 4.5, "300 K": 9.1}}, "volume_change_in_a_learned_potential_percent": {"0 K": 0.54, "300 K": 0.7}, "axes_change_at_300_K_in_a_learned_potential_percent": {"a": 0.31, "c": 0.08}}, "measured": ["Measured: band gap 2.1 eV (chalcopyrite, earlier experiments on single crystals).", "Measured: band gap 2.14 eV (124 K, pseudodirect or indirect, weak, E perpendicular to c, possibly defect-related, absorption).", "Measured: electronic permittivity 9.68 (along c, 300 K, infrared reflectivity).", "Measured: electronic permittivity 9.6 (in the basal plane).", "Measured: electronic permittivity 9.26 (in the basal plane, 300 K, infrared reflectivity).", "Measured: static permittivity 11.52 (average over crystal directions).", "Measured: static permittivity 11.2."], "ground_state": {"method": "r²SCAN", "program": "our DFT code", "energy_above_hull_meV_per_atom": 0, "band_gap_eV": 1.55, "magnetic_order": "none"}, "notes_on_the_results": {"notes": ["A second learned potential, PET-MAD, gives its own expansion, likewise of a structure that it relaxed, which moves the gap by +10 meV at 0 K and +11 meV at 300 K, with a slope of +0.013 meV/K.", "Halving that mesh moves the shifts at 0 and 300 K by 3 and 0 meV, and the slope by 0.01 meV/K.", "In VASP's runs for the vibrations, the gap between the wave vectors of the ground state's edges is 1.57 eV before any shift."]}, "run_times": {"this_property": ["Our DFT code, r²SCAN single point, 8 runs (8 atoms): from 6 s to 8 s (both of those: 245 k-points) on 4 vCPUs (AMD EPYC), summing to 55 s.", "Our DFT code, r²SCAN DFPT permittivity and Born charges with their ground state (8 atoms, 5×5×5 k-mesh, 6×6×6 k-mesh for the field's response in a reduced basis): 85 s on 16 vCPUs (Intel Xeon).", "The learned potential PET-OMAD, relaxation, and quasi-harmonic phonons in supercells (8-atom unit cell): 1.9 min on 4 vCPUs (AMD EPYC).", "Our DFT code, r²SCAN single point with band energies, 11 runs (8 atoms, 75 k-points): from 4 s (bands at 8 k-points) to 13 s (bands at 40 k-points) on 4 vCPUs (AMD EPYC), summing to 99 s.", "The learned potential PET-MAD, relaxation, and quasi-harmonic phonons in supercells (8-atom unit cell): 3.0 min on 4 vCPUs (AMD EPYC)."]}}